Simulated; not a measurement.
{"formula": "AlP2O6F", "space_group": "C2/c", "property": "infrared spectrum", "method": {"name": "r²SCAN, from the harmonic vibrations at Γ and the Born charges", "program": "dft", "known_error": "In our tests of r²SCAN on 200 measured infrared and Raman lines of 41 crystals, half of the frequencies were within 1.6% and nine in ten within 7%, soft ones worst, but no intensity was compared with a measurement."}, "notes": ["By symmetry, the optical modes are 14Ag + 16Bg, seen in Raman spectra alone; and 13Au + 14Bu, seen in infrared spectra alone.", "Only a few kinds of bond are examined in naming a mode's motion, so it may also stretch others.", "The lines are at their harmonic, transverse frequencies, and a negative one is imaginary. Stability away from Γ wasn't calculated. Intensities are areas, averaged over directions and for a mole of the formula as it's written. A relative one has the largest as 100, and is null where symmetry forbids the line. Brackets give the direction of the field that is absorbed. Only the main shares of the kinetic energy are given.", "The remaining notes are on the crystal's structure and ground state.", "The gap in r²SCAN is typically 20 to 30% too narrow, by our tests."], "caution": "Some of these results are doubtful; see the notes after them.", "structure": {"cell": {"a": 10.874, "b": 11.795, "c": 4.139, "beta": 111.33}, "sites": [["Al", "4e", 0, 0.231, 0.25], ["P", "8f", 0.237, 0.4183, 0.5657], ["O", "8f", 0.1257, 0.1187, 0.366], ["O", "8f", 0.1282, 0.3412, 0.3722], ["O", "8f", 0.2168, 0.4562, 0.9073], ["F", "4e", 0, 0.7678, 0.25]], "relaxed_in": "r²SCAN", "starting_structure": "a calculated one from the Alexandria database"}, "values": {"infrared_active_lines": 27, "strongest_line_cm-1": null, "as_calculated_for_the_unstable_structure": {"strongest_line_cm-1": 1313, "its_intensity_km_per_mol": 1488, "total_intensity_km_per_mol": 7428, "highest_polar_longitudinal_frequency_cm-1": 1421, "lines": [{"frequency_cm-1": -302, "symmetry": "Bu (⊥ b)", "relative_intensity": 37, "raman_active": false, "kinetic_energy": "Al 65%, F 33%"}, {"frequency_cm-1": -302, "symmetry": "Bg", "relative_intensity": null, "raman_active": true, "kinetic_energy": "Al 65%, F 33%"}, {"frequency_cm-1": -10, "symmetry": "Bg", "relative_intensity": null, "raman_active": true, "kinetic_energy": "O 87%"}, {"frequency_cm-1": 66, "symmetry": "Ag", "relative_intensity": null, "raman_active": true, "kinetic_energy": "O 62%, P 15%"}, {"frequency_cm-1": 91, "symmetry": "Ag", "relative_intensity": null, "raman_active": true, "kinetic_energy": "O 59%, P 38%"}, {"frequency_cm-1": 110, "symmetry": "Bg", "relative_intensity": null, "raman_active": true, "kinetic_energy": "O 63%, Al 18%, F 18%"}, {"frequency_cm-1": 156, "symmetry": "Bg", "relative_intensity": null, "raman_active": true, "kinetic_energy": "F 35%, O 28%, P 25%"}, {"frequency_cm-1": 175, "symmetry": "Au (∥ b)", "relative_intensity": 0, "raman_active": false, "kinetic_energy": "O 98%"}, {"frequency_cm-1": 198, "symmetry": "Bu (⊥ b)", "relative_intensity": 0, "raman_active": false, "kinetic_energy": "O 76%, F 22%"}, {"frequency_cm-1": 208, "symmetry": "Ag", "relative_intensity": null, "raman_active": true, "kinetic_energy": "O 51%, F 44%"}, {"frequency_cm-1": 226, "symmetry": "Bu (⊥ b)", "relative_intensity": 0, "raman_active": false, "kinetic_energy": "F 54%, O 40%"}, {"frequency_cm-1": 235, "symmetry": "Au (∥ b)", "relative_intensity": 0, "raman_active": false, "kinetic_energy": "F 81%"}, {"frequency_cm-1": 247, "symmetry": "Bg", "relative_intensity": null, "raman_active": true, "kinetic_energy": "F 55%, O 24%, P 20%"}, {"frequency_cm-1": 250, "symmetry": "Ag", "relative_intensity": null, "raman_active": true, "kinetic_energy": "O 63%, F 19%, P 18%"}, {"frequency_cm-1": 267, "symmetry": "Bu (⊥ b)", "relative_intensity": 2, "raman_active": false, "kinetic_energy": "O 35%, F 34%, P 15%"}, {"frequency_cm-1": 285, "symmetry": "Bg", "relative_intensity": null, "raman_active": true, "kinetic_energy": "O 54%, F 30%"}, {"frequency_cm-1": 287, "symmetry": "Au (∥ b)", "relative_intensity": 0, "raman_active": false, "kinetic_energy": "O 82%, P 15%"}, {"frequency_cm-1": 291, "symmetry": "Bu (⊥ b)", "relative_intensity": 1, "raman_active": false, "kinetic_energy": "O 75%"}, {"frequency_cm-1": 294, "symmetry": "Ag", "relative_intensity": null, "raman_active": true, "kinetic_energy": "O 70%, F 23%"}, {"frequency_cm-1": 306, "symmetry": "Au (∥ b)", "relative_intensity": 0, "raman_active": false, "kinetic_energy": "O 88%"}, {"frequency_cm-1": 317, "symmetry": "Bg", "relative_intensity": null, "raman_active": true, "kinetic_energy": "O 76%, F 16%"}, {"frequency_cm-1": 323, "symmetry": "Bu (⊥ b)", "relative_intensity": 0, "raman_active": false, "kinetic_energy": "O 79%"}, {"frequency_cm-1": 357, "symmetry": "Ag", "relative_intensity": null, "raman_active": true, "kinetic_energy": "O 88%"}, {"frequency_cm-1": 378, "symmetry": "Au (∥ b)", "relative_intensity": 1, "raman_active": false, "kinetic_energy": "O 98%"}, {"frequency_cm-1": 400, "symmetry": "Bg", "relative_intensity": null, "raman_active": true, "kinetic_energy": "O 88%"}, {"frequency_cm-1": 410, "symmetry": "Ag", "relative_intensity": null, "raman_active": true, "kinetic_energy": "O 47%, Al 45%"}, {"frequency_cm-1": 411, "symmetry": "Bu (⊥ b)", "relative_intensity": 14, "raman_active": false, "kinetic_energy": "O 79%"}, {"frequency_cm-1": 419, "symmetry": "Bu (⊥ b)", "relative_intensity": 41, "raman_active": false, "kinetic_energy": "Al 47%, O 45%"}, {"frequency_cm-1": 425, "symmetry": "Ag", "relative_intensity": null, "raman_active": true, "kinetic_energy": "O 68%, P 27%"}, {"frequency_cm-1": 426, "symmetry": "Bg", "relative_intensity": null, "raman_active": true, "kinetic_energy": "O 49%, Al 33%, P 17%"}, {"frequency_cm-1": 433, "symmetry": "Au (∥ b)", "relative_intensity": 33, "raman_active": false, "kinetic_energy": "O 72%, P 18%"}, {"frequency_cm-1": 467, "symmetry": "Au (∥ b)", "relative_intensity": 17, "raman_active": false, "kinetic_energy": "Al 51%, O 33%"}, {"frequency_cm-1": 489, "symmetry": "Bg", "relative_intensity": null, "raman_active": true, "kinetic_energy": "O 65%, P 32%"}, {"frequency_cm-1": 502, "symmetry": "Bg", "relative_intensity": null, "raman_active": true, "kinetic_energy": "O 57%, Al 29%"}, {"frequency_cm-1": 516, "symmetry": "Bu (⊥ b)", "relative_intensity": 24, "raman_active": false, "kinetic_energy": "O 51%, P 46%"}, {"frequency_cm-1": 521, "symmetry": "Au (∥ b)", "relative_intensity": 7, "raman_active": false, "kinetic_energy": "O 55%, P 39%"}, {"frequency_cm-1": 536, "symmetry": "Ag", "relative_intensity": null, "raman_active": true, "kinetic_energy": "O 67%, P 31%"}, {"frequency_cm-1": 638, "symmetry": "Au (∥ b)", "relative_intensity": 3, "raman_active": false, "kinetic_energy": "P 55%, O 30%, Al 15%"}, {"frequency_cm-1": 643, "symmetry": "Bg", "relative_intensity": null, "raman_active": true, "kinetic_energy": "P 56%, O 28%, Al 16%"}, {"frequency_cm-1": 659, "symmetry": "Bu (⊥ b)", "relative_intensity": 6, "raman_active": false, "kinetic_energy": "O 45%, P 30%, Al 25%"}, {"frequency_cm-1": 672, "symmetry": "Ag", "relative_intensity": null, "raman_active": true, "kinetic_energy": "O 45%, P 29%, Al 25%"}, {"frequency_cm-1": 716, "symmetry": "Bu (⊥ b)", "relative_intensity": 7, "raman_active": false, "kinetic_energy": "O 61%, P 35%"}, {"frequency_cm-1": 730, "symmetry": "Ag", "relative_intensity": null, "raman_active": true, "kinetic_energy": "O 58%, P 38%"}, {"frequency_cm-1": 831, "symmetry": "Au (∥ b)", "relative_intensity": 13, "raman_active": false, "kinetic_energy": "O 53%, P 45%", "motion": "stretches P–O"}, {"frequency_cm-1": 843, "symmetry": "Bg", "relative_intensity": null, "raman_active": true, "kinetic_energy": "O 53%, P 43%", "motion": "stretches P–O"}, {"frequency_cm-1": 946, "symmetry": "Bu (⊥ b)", "relative_intensity": 73, "raman_active": false, "kinetic_energy": "O 86%", "motion": "stretches P–O"}, {"frequency_cm-1": 946, "symmetry": "Ag", "relative_intensity": null, "raman_active": true, "kinetic_energy": "O 86%", "motion": "stretches P–O"}, {"frequency_cm-1": 1120, "symmetry": "Au (∥ b)", "relative_intensity": 21, "raman_active": false, "kinetic_energy": "O 87%", "motion": "stretches P–O"}, {"frequency_cm-1": 1129, "symmetry": "Bg", "relative_intensity": null, "raman_active": true, "kinetic_energy": "O 90%", "motion": "stretches P–O"}, {"frequency_cm-1": 1170, "symmetry": "Bg", "relative_intensity": null, "raman_active": true, "kinetic_energy": "O 76%, P 24%", "motion": "stretches P–O"}, {"frequency_cm-1": 1176, "symmetry": "Au (∥ b)", "relative_intensity": 76, "raman_active": false, "kinetic_energy": "O 82%, P 17%", "motion": "stretches P–O"}, {"frequency_cm-1": 1248, "symmetry": "Bu (⊥ b)", "relative_intensity": 15, "raman_active": false, "kinetic_energy": "O 73%, P 27%", "motion": "stretches P–O"}, {"frequency_cm-1": 1266, "symmetry": "Bg", "relative_intensity": null, "raman_active": true, "kinetic_energy": "O 59%, P 41%", "motion": "stretches P–O"}, {"frequency_cm-1": 1279, "symmetry": "Ag", "relative_intensity": null, "raman_active": true, "kinetic_energy": "O 75%, P 25%", "motion": "stretches P–O"}, {"frequency_cm-1": 1313, "symmetry": "Bu (⊥ b)", "relative_intensity": 100, "raman_active": false, "kinetic_energy": "O 60%, P 40%", "motion": "stretches P–O"}, {"frequency_cm-1": 1327, "symmetry": "Ag", "relative_intensity": null, "raman_active": true, "kinetic_energy": "O 60%, P 40%", "motion": "stretches P–O"}, {"frequency_cm-1": 1392, "symmetry": "Au (∥ b)", "relative_intensity": 3, "raman_active": false, "kinetic_energy": "O 63%, P 37%", "motion": "stretches P–O"}]}}, "ground_state": {"method": "r²SCAN", "program": "dft", "energy_above_hull_meV_per_atom": 89, "magnetic_order": "none"}, "notes_on_the_results": {"notes": ["No line or strength counts as a value, since the structure is unstable.", "The Born charges, as means over directions and each element's atoms, are 3.47 for Al, 3.56 for P, −1.57 for O and −1.20 for F. A line's dipole needn't follow from the mean Born charges, since their principal values run from −2.95 to −0.78 for O and from −1.83 to −0.85 for F.", "An imaginary frequency means that in r²SCAN the crystal would distort along that vibration. Moving the atoms along the vibration at 302i cm⁻¹ would lower the space group to Cc."]}, "run_times": {"this_property": ["r²SCAN DFPT Γ-point phonons, permittivity and Born charges with their ground state (20 atoms, 36 k-points, further k-points of its own for the field's response): 35 s on 16 vCPUs (Intel Xeon)."]}}